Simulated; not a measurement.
{"formula": "CsVF5", "space_group": "C2/c", "property": "band gap", "method": {"name": "HSE06, without phonons or spin–orbit coupling", "program": "dft", "known_error": "In our tests on 44 magnetic insulators of 3d metals, HSE06 missed the measured gap, mostly an edge of absorption, by 0.7 eV on average, and was usually too wide."}, "notes": ["HSE06's band edges were sought on its k-mesh, at points where the ground state's bands lie at or near their edges, and where its own levels pointed to a narrower gap. So a place that symmetry doesn't fix is usually taken from those bands, and is only rough.", "Excitations within a partly filled d shell can absorb light far below this gap.", "Coordinates of k are in the reciprocal axes of the conventional cell.", "The remaining notes are on the crystal's structure and ground state.", "r²SCAN+U can choose the wrong magnetic order, or give one to a crystal that really has none.", "A U can give moments to a compound with one d electron that really has none, as it does the metal SrVO₃, and VO₂, whose ions really pair.", "With a U, an order of the d orbitals can distort a crystal far more than it really does."], "caution": "The crystal's structure or ground state is in some doubt; see the notes after the results.", "values": {"band_gap_eV": 3.34, "gap_type": "direct", "valence_top_at": "near k = (0, 0.48, 0)", "conduction_bottom_at": "near k = (0, 0.48, 0)", "least_direct_gap_eV": 3.34, "sizes_of_the_largest_moments_within_atomic_spheres_μB": {"V": 0.77}}, "structure": {"cell": {"a": 11.329, "b": 8.21, "c": 7.691, "beta": 132.75}, "sites": [["Cs", "4e", 0, 0.471, 0.25], ["V", "4a", 0, 0, 0], ["F", "4e", 0, 0.0434, 0.25], ["F", "8f", 0.005, 0.2173, 0.5434], ["F", "8f", 0.2178, 0.0023, 0.7181]], "relaxed_in": "r²SCAN+U (U = 1 eV on V)", "starting_structure": "a calculated one from the Alexandria database"}, "ground_state": {"method": "r²SCAN+U", "program": "dft", "energy_above_hull_meV_per_atom": 47, "band_gap_eV": 1.46, "magnetic_order": "ferromagnetic", "kind_of_order_is_decided_in_this_method": false}, "notes_on_the_results": {"notes": ["Both edges belong to the majority spin.", "The remaining notes are on the crystal's structure and ground state.", "The crystal's structure is within 0.1 Å of space group Imma.", "The crystal's relaxation began in space group Imma with 14 atoms in the primitive cell, and didn't keep that symmetry.", "The crystal lies 47 meV per atom above another structure of this formula, one built by analogy with a form of RbCrF₅, in space group Pmc2_1.", "The magnetic order is undecided, since the lowest states are too close to rank with confidence."]}, "run_times": {"this_property": ["HSE06 single point with band energies (14 atoms, 3×3×3 k-mesh, bands at 9 k-points, spin-polarised): 23 s on 16 vCPUs (Intel Xeon 6975P-C)."]}}